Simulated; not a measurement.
{"material": "amorphous B₇₂Si₂₀C₈ at 2.234 g/cm³", "nominal_atomic_percent": {"B": 72.0, "C": 8.0, "Si": 20.0}, "how_its_cells_were_made": "Learned potentials (NEPs) cooled 6 melts of about 100 atoms (starting temperature 2700 to 2900 K) at 5.9 to 6.3 K/ps, at the stated density. Of several coolings of each, the amorphous one of lowest energy was annealed by the learned potential PET-MAD. The amorphous ones were 6 from NEP89. VASP, in r²SCAN+rVV10 without spin, then relaxed each glass's atoms at 0 K. Springs hindered gas molecules from forming while it was hot. The density is an input. So fast a quench leaves far more dangling bonds than a real film has, and the composition may really crystallise or unmix.", "cell": "Number 1 of 6. One cell's values scatter about the glass's.", "atoms_in_the_cell": {"B": 72, "C": 8, "Si": 20}, "structure": {"method": "A learned potential's quench, last relaxed in r²SCAN+rVV10 by our DFT code.", "cubic_cell_side_angstrom": 10.22, "positions_angstrom": {"B": [[1.26, 4.7, 2.24], [9.26, 7.46, 9.23], [0.19, 5.48, 3.41], [7.68, 9.38, 6.51], [10.03, 8.32, 0.2], [6.22, 8.6, 2.03], [3.8, 4.29, 6.39], [9.18, 6.39, 2.26], [2.41, 5.54, 9.51], [3.45, 8.69, 5.43], [5.33, 4.75, 1.29], [1.85, 10.12, 8.93], [7.25, 1.53, 9.44], [5.87, 6.4, 3.14], [9.65, 8.94, 4.39], [6.13, 1.65, 0.58], [3.41, 7.98, 3.78], [7.87, 5.21, 1.67], [2.03, 4.19, 5.95], [8.01, 9.49, 3.68], [7.36, 2.02, 2.94], [6.67, 6.99, 9.31], [9.93, 6.48, 0.55], [0.14, 2.55, 4.55], [6.87, 2.57, 6.15], [7.65, 1.0, 5.91], [1.14, 5.32, 0.55], [5.49, 3.03, 1.11], [3.22, 3.54, 4.79], [3.16, 2.21, 8.62], [9.57, 0.35, 3.88], [6.82, 8.74, 7.89], [7.18, 4.16, 6.73], [4.07, 5.27, 10.04], [6.93, 9.76, 4.97], [8.68, 5.05, 3.34], [8.06, 8.34, 5.03], [9.4, 8.72, 6.17], [2.65, 0.8, 7.73], [6.31, 5.63, 6.15], [0.03, 9.28, 2.77], [8.41, 3.46, 2.29], [4.36, 3.17, 7.73], [4.33, 1.35, 7.64], [9.11, 0.27, 6.78], [9.47, 2.15, 2.53], [8.73, 9.06, 9.73], [5.57, 5.87, 4.68], [8.78, 8.0, 2.43], [10.01, 0.6, 2.0], [3.08, 6.93, 5.13], [3.29, 1.78, 4.65], [3.66, 7.46, 6.68], [0.77, 6.36, 1.93], [4.85, 7.77, 2.78], [4.44, 5.85, 6.06], [9.0, 9.42, 1.37], [10.0, 3.72, 3.21], [6.99, 3.06, 10.22], [7.87, 0.95, 4.17], [1.18, 0.77, 0.66], [5.5, 5.89, 9.23], [1.57, 9.93, 1.8], [4.16, 6.31, 3.66], [1.42, 2.02, 8.34], [1.35, 8.89, 0.39], [9.33, 1.35, 5.3], [5.74, 6.72, 0.63], [0.17, 10.1, 5.56], [3.09, 0.57, 1.45], [3.96, 3.98, 1.12], [1.76, 2.61, 5.02]], "C": [[7.64, 9.03, 2.21], [5.07, 8.06, 1.14], [2.46, 8.77, 9.52], [0.73, 1.05, 9.43], [8.17, 3.85, 0.76], [7.72, 8.0, 9.1], [5.97, 1.9, 2.23], [6.37, 5.77, 1.75]], "Si": [[4.33, 1.05, 3.01], [9.1, 0.62, 8.83], [7.55, 6.32, 4.63], [9.41, 4.68, 9.91], [5.55, 7.14, 7.41], [2.26, 0.17, 5.83], [3.19, 4.58, 2.97], [5.7, 0.17, 8.74], [6.13, 3.93, 8.47], [9.06, 4.74, 7.48], [0.52, 3.11, 6.92], [3.63, 2.16, 0.36], [1.75, 8.06, 2.6], [4.09, 9.4, 0.18], [4.84, 2.46, 5.86], [2.36, 7.28, 8.31], [1.24, 5.94, 5.24], [5.06, 9.38, 4.17], [0.0, 7.08, 7.22], [2.5, 4.14, 8.07]]}}, "density": {"method": "It's an input.", "g_per_cm3": 2.23}, "pressure": {"method": "The static pressure at that density, in r²SCAN+rVV10 by our DFT code.", "known_error": "It was within 1.5 GPa of VASP's in 19 films. It depends on the quench, and isn't a prediction of a deposited film's stress.", "gpa": -8.9}, "thermal_conductivity": {"method": "Calculated by the harmonic theory of Allen and Feldman, in r²SCAN+rVV10 without spin, by our plane-wave PAW DFT code. That relaxed the cell's atoms again at its volume, to 0.003 eV/Å, and found its force constants by perturbation theory, at 500 eV and the k-point (¼, ¼, ¼). They were interpolated to 4×4×4 wavevectors. The long-ranged forces of the Born charges are left out in this cell, where the filled and empty levels at that k-point, which may be a defect's, lie within 0.5 eV, and the levels there are smeared by 0.05 eV. A mode's diffusivity sums its couplings to the others by the heat flux, and we gave that sum's delta function a Gaussian's standard deviation of 1.7 meV, which is four spacings of the lower half of the modes. The modes have Bose–Einstein statistics, and the structure is frozen at every temperature. Anharmonicity, the long free paths of sound waves, any electrons' heat and a film's interfaces are left out.", "known_error": "It failed its check, and can read far too low. For 17 films of silicon nitride, silicon and carbon at room temperature, it gave a median 0.7 of the measured value, and 0.4 to 1.0 for eight in ten. It told them apart no better than one constant does. Hydrogenated silicon came out at a third of the measured value, and a bulk diamond-like carbon at under a tenth. Three carbon films read 0.8 to 1.5 at room temperature, and 0.4 to 0.9 at 100 K.", "cautions": ["Some of these results are doubtful; see the notes after them."], "at_300_k_w_per_m_k": 1.04, "along_x_y_and_z_at_300_k_w_per_m_k": [1.12, 0.977, 1.04], "by_temperature_w_per_m_k": {"100 K": 0.446, "150 K": 0.682, "200 K": 0.849, "250 K": 0.964, "300 K": 1.04, "400 K": 1.14, "500 K": 1.2, "600 K": 1.23}, "notes_on_the_results": {"cautions": ["In this cell, halving or doubling the Gaussian changes the value at 300 K by 10%.", "In this cell, halving or doubling the Gaussian changes the value at 100 K by 24%."]}}, "run_times": ["r²SCAN+rVV10 relaxation, perturbation theory and Allen–Feldman sums in our DFT code (100 atoms): 389 s on 16 vCPUs (AMD EPYC)."]}